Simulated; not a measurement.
{"material": "ZrO2 with Ge on 6.25% of the cation sites, with the dopants in quasi-random arrangement 2, stress-free", "series": ["ZrO2 with 2 Ge on cation sites, in a cell of 32 formula units, stress-free: the dopants' arrangement changes", "ZrO2 with 2 X on cation sites, in a cell of 32 formula units, with the dopants in quasi-random arrangement 2, stress-free: the element X changes", "ZrO2 with n Ge on cation sites, in a cell of 32 formula units, with the dopants in quasi-random arrangement 2, stress-free: the number n changes"], "method": "Plane-wave PAW DFT in our DFT code, with static nuclei, in a neutral periodic cell of 32 formula units, Zr30Ge2O64. Structures were searched with the learned potential PET-MAD, which also proposed the steps, and relaxed on r²SCAN+rVV10's forces at the k-point (¼, ¼, ¼). Values in r²SCAN, PBEsol and LDA are each relaxed again in that functional, on its own lattice, and HSE06's are single points on the r²SCAN+rVV10 structures. Energies, gaps and charges are taken on four k-points that include Γ, after a search for lower electronic states, which also tries spin in the main method, and in the others if the gap is narrow. A gap is between the last filled and the first empty level there, a defect's included. The smooth cutoff is centred at 570 eV, or 510 eV in HSE06. The cell's edges are free and its angles held, but for the monoclinic phase's own. The polar phase's long axis is a, its polar and spacer layers alternate along b, and its polar axis is c. Space groups are those of the pure oxides. Each phase was tested for a plateau by relaxing its atoms further, towards 0.001 eV/Å, and then its cell if they moved, and any fall of over 0.5 meV per formula unit was kept. The cations are in one fixed quasi-random arrangement. Coordinations are Hoppe's effective ones, with their weighted bond lengths. The search for the tetragonal phase leans against forms in which Hf and Zr lose their eighth bond, and of two searches for a sevenfold phase, one that keeps it whole is preferred to one that half collapses. Two cells' levels are lined up by the mean electrostatic potential at their O atoms. There is no vibrational, surface or interface energy.", "known_errors": ["The checks against measurements give mean differences, for r²SCAN+rVV10 unless another method is named. Our marks were set beforehand. A value's is in brackets, and changes between compositions or stresses have to be within 50% of their size, with 80% going the right way.", "The polar phase's lattice constants, against measured ones of HfO2 with Ce, Y or Zr and of ZrO2: 0.6% off on 16 values (mark 1%). This met our marks.", "The HSE06 gap, against a film of Hf0.5Zr0.5O2: 6% too high on 1 value (mark 10%). This met our marks.", "The tetragonal phase's energy over the monoclinic's at 0 K, against the heats of that change in hot HfO2 and ZrO2: 28% too high on 2 values (mark 30%); the change is 98% off. This missed our marks.", "Whether the dopants with which one lab found a high remanent polarisation (Y, La, Sr, Ba, Nd, Sm and Er) favour polar over monoclinic HfO2, at 6.25%, more than those with a low one (Al, Ga, In, Mg, Co and Ni): 42 of 42 pairs go the right way. This met our marks. The order within either group wasn't tested.", "Which way HfO2's phases move with more Y, Sr, Ba, Mg or Ce, against experiment: 5 of 6 go the right way. This met our marks. The wrong one is Mg's.", "Other dopants weren't checked, nor the effects of vacancies or strain.", "VASP's r²SCAN+rVV10 differs by 6% on 23 energies (of 36 meV per formula unit on average).", "In undoped crystals, on 33 energies (of 47 meV per formula unit on average), the differences from the RPA are 6% for r²SCAN+rVV10, 33% for r²SCAN, 13% for PBEsol, 35% for LDA and 50% for HSE06.", "A doped cell's stress-free phases are searched twice, the second time harder. So a lower form may remain.", "Another quasi-random arrangement of the dopants changed 84 energies between phases by 24% on average, and 28 meV per formula unit at most."], "energy_over_the_polar_phase_meV_per_formula_unit": {"monoclinic (P2₁/c)": {"r²SCAN+rVV10": -29.6, "r²SCAN": -44.0, "PBEsol": -46.9, "LDA": -35.9, "HSE06": -57.6, "methods_agree_on_the_sign": "yes"}, "antipolar orthorhombic (Pbca)": {"r²SCAN+rVV10": 15.8, "r²SCAN": 21.7, "PBEsol": 15.8, "LDA": 10.3, "HSE06": 24.6, "methods_agree_on_the_sign": "yes"}, "tetragonal (P4₂/nmc)": {"r²SCAN+rVV10": 3.7, "r²SCAN": 7.9, "PBEsol": 5.4, "LDA": -8.0, "HSE06": 9.6, "methods_agree_on_the_sign": "no"}}, "lowest_of_these": {"r²SCAN+rVV10": "monoclinic", "r²SCAN": "monoclinic", "PBEsol": "monoclinic", "LDA": "monoclinic", "HSE06": "monoclinic"}, "changes": {"from": "ZrO2 with Ge on 6.25% of the cation sites, stress-free", "the polar phase's own energy, in meV per formula unit": {"r²SCAN+rVV10": 6.6, "r²SCAN": 7.4, "PBEsol": 5.2, "LDA": 4.6, "HSE06": 8.1, "methods_agree_on_the_sign": "yes"}, "the monoclinic (P2₁/c) phase's energy over the polar phase's, in meV per formula unit": {"r²SCAN+rVV10": -1.4, "r²SCAN": -1.6, "PBEsol": -1.0, "LDA": -1.2, "HSE06": -1.8, "methods_agree_on_the_sign": "too close to tell"}, "the antipolar orthorhombic (Pbca) phase's energy over the polar phase's, in meV per formula unit": {"r²SCAN+rVV10": 2.3, "r²SCAN": -0.2, "PBEsol": 3.1, "LDA": 3.8, "HSE06": -2.6, "methods_agree_on_the_sign": "no"}, "the tetragonal (P4₂/nmc) phase's energy over the polar phase's, in meV per formula unit": {"r²SCAN+rVV10": 23.6, "r²SCAN": 22.8, "PBEsol": 20.9, "LDA": 25.2, "HSE06": 23.1, "methods_agree_on_the_sign": "yes"}, "the polar phase's gap, in eV": {"r²SCAN+rVV10": -0.2, "r²SCAN": -0.21, "PBEsol": -0.18, "LDA": -0.16, "HSE06": -0.2, "methods_agree_on_the_sign": "yes"}, "the polar phase's last filled and first empty levels, in eV": {"HSE06": [0.07, -0.13]}}, "phases": {"polar orthorhombic (Pca2₁)": {"search": "PET-MAD relaxed 51 starts, of which 51 kept this phase, and r²SCAN+rVV10 refined 3.", "r²SCAN+rVV10": {"a_b_c_A": [5.291, 5.037, 5.07], "volume_per_cation_site_A3": 33.78, "by_element": {"Ge": {"coordination": 5.8, "bond_A": 1.935, "bader_charge_e": 2.51}, "Zr": {"coordination": 6.5, "bond_A": 2.137, "bader_charge_e": 2.69}, "O": {"coordination": 3.2, "bond_A": 2.118, "bader_charge_e": -1.34}}, "mean_anion_shifts_from_fluorite_A": {"tetragonal_along_a": 0.382, "polar_along_c": 0.239, "antipolar_along_c": 0.27}, "rms_shift_from_the_pure_phase_A": 0.14}, "r²SCAN": {"a_b_c_A": [5.312, 5.047, 5.084]}, "PBEsol": {"a_b_c_A": [5.276, 5.029, 5.06]}, "LDA": {"a_b_c_A": [5.226, 4.994, 5.02]}, "gap_eV": {"r²SCAN+rVV10": 4.11, "r²SCAN": 4.13, "PBEsol": 3.48, "LDA": 3.51, "HSE06": 5.24}}, "monoclinic (P2₁/c)": {"search": "PET-MAD relaxed 51 starts, of which 51 kept this phase, and r²SCAN+rVV10 refined 2.", "r²SCAN+rVV10": {"a_b_c_A": [5.341, 5.129, 5.151], "angles_deg": [90.0, 90.0, 98.8], "volume_per_cation_site_A3": 34.87, "by_element": {"Ge": {"coordination": 5.7, "bond_A": 1.931, "bader_charge_e": 2.51}, "Zr": {"coordination": 6.6, "bond_A": 2.134, "bader_charge_e": 2.68}, "O": {"coordination": 3.3, "bond_A": 2.119, "bader_charge_e": -1.34}}}, "r²SCAN": {"a_b_c_A": [5.358, 5.143, 5.159], "angles_deg": [90.0, 90.0, 98.8]}, "PBEsol": {"a_b_c_A": [5.321, 5.118, 5.155], "angles_deg": [90.0, 90.0, 99.1]}, "LDA": {"a_b_c_A": [5.268, 5.078, 5.126], "angles_deg": [90.0, 90.0, 99.1]}, "gap_eV": {"r²SCAN+rVV10": 4.03, "r²SCAN": 4.06, "PBEsol": 3.42, "LDA": 3.4, "HSE06": 5.13}, "last_filled_and_first_empty_levels'_shifts_from_the_polar_phase_eV": {"HSE06": [0.0, -0.11]}}, "antipolar orthorhombic (Pbca)": {"search": "PET-MAD relaxed 51 starts, of which 51 kept this phase, and r²SCAN+rVV10 refined 4.", "r²SCAN+rVV10": {"a_b_c_A": [5.223, 5.036, 5.075], "volume_per_cation_site_A3": 33.38, "by_element": {"Ge": {"coordination": 4.9, "bond_A": 1.899, "bader_charge_e": 2.48}, "Zr": {"coordination": 6.8, "bond_A": 2.147, "bader_charge_e": 2.69}, "O": {"coordination": 3.3, "bond_A": 2.125, "bader_charge_e": -1.34}}}, "r²SCAN": {"a_b_c_A": [5.234, 5.053, 5.091]}, "PBEsol": {"a_b_c_A": [5.213, 5.021, 5.062]}, "LDA": {"a_b_c_A": [5.173, 4.981, 5.018]}, "gap_eV": {"r²SCAN+rVV10": 3.6, "r²SCAN": 3.66, "PBEsol": 3.0, "LDA": 2.96, "HSE06": 4.75}, "last_filled_and_first_empty_levels'_shifts_from_the_polar_phase_eV": {"HSE06": [0.27, -0.22]}}, "tetragonal (P4₂/nmc)": {"search": "PET-MAD relaxed 51 starts, of which 51 kept this phase, and r²SCAN+rVV10 refined 2.", "r²SCAN+rVV10": {"a_b_c_A": [5.216, 5.065, 5.065], "volume_per_cation_site_A3": 33.46, "by_element": {"Ge": {"coordination": 5.4, "bond_A": 1.902, "bader_charge_e": 2.51}, "Zr": {"coordination": 6.4, "bond_A": 2.142, "bader_charge_e": 2.69}, "O": {"coordination": 3.1, "bond_A": 2.118, "bader_charge_e": -1.34}}, "rms_shift_from_the_pure_phase_A": 0.18, "share_of_Hf_and_Zr_with_eight_bonds_of_those_that_vacancies_allow": 0.87}, "r²SCAN": {"a_b_c_A": [5.24, 5.076, 5.076]}, "PBEsol": {"a_b_c_A": [5.196, 5.056, 5.056]}, "LDA": {"a_b_c_A": [5.128, 5.02, 5.02]}, "gap_eV": {"r²SCAN+rVV10": 4.27, "r²SCAN": 4.3, "PBEsol": 3.63, "LDA": 3.61, "HSE06": 5.39}, "last_filled_and_first_empty_levels'_shifts_from_the_polar_phase_eV": {"HSE06": [-0.18, -0.04]}}, "non-polar orthorhombic (Pbcn)": {"search": "PET-MAD relaxed 51 starts, of which 51 kept this phase, and r²SCAN+rVV10 refined 2.", "not_found": "In r²SCAN+rVV10 it relaxed to a structure nearer to the tetragonal phase. It ended 0.18 Å rms from the pure tetragonal phase, with 0 atoms over 0.7 Å from its sites, and 8% of the way to the polar phase. That end lies at +3.7 meV per formula unit from the polar phase."}}, "r²SCAN+rVV10_structure_of_the_polar_phase": {"cell_A": [[10.582, 0.0, 0.0], [0.0, 10.074, 0.0], [0.0, 0.0, 10.141]], "fractional_positions": {"Ge": "0.0377 0.0004 0.0137; 0.9717 0.2485 0.2560", "Zr": "0.0141 0.0144 0.4864; 0.9788 0.2372 0.7464; 0.0139 0.5018 0.0009; 0.0116 0.5072 0.5047; 0.9859 0.7386 0.2503; 0.9884 0.7534 0.7561; 0.2423 0.0056 0.2472; 0.2270 0.0088 0.7480; 0.2668 0.2441 0.0030; 0.2650 0.2441 0.4974; 0.2348 0.5011 0.2545; 0.2317 0.5077 0.7483; 0.2628 0.7368 0.0003; 0.2625 0.7432 0.4998; 0.5134 0.0064 0.9986; 0.5113 0.0088 0.4998; 0.4912 0.2428 0.2502; 0.4823 0.2427 0.7490; 0.5176 0.5092 0.9963; 0.5155 0.5095 0.5015; 0.4852 0.7376 0.2481; 0.4825 0.7423 0.7497; 0.7352 0.0024 0.2501; 0.7305 0.0106 0.7466; 0.7683 0.2412 0.9988; 0.7634 0.2421 0.4944; 0.7371 0.5077 0.2493; 0.7386 0.5110 0.7512; 0.7665 0.7495 0.0009; 0.7666 0.7433 0.5027", "O": "0.1608 0.1077 0.0991; 0.1044 0.1508 0.3479; 0.1319 0.1465 0.6165; 0.0899 0.1220 0.8716; 0.0685 0.3781 0.1749; 0.1823 0.4118 0.4324; 0.0664 0.4077 0.6776; 0.1793 0.4025 0.9235; 0.1367 0.6285 0.1289; 0.1121 0.6431 0.3786; 0.1351 0.6453 0.6280; 0.1118 0.6399 0.8790; 0.0702 0.8980 0.1676; 0.1804 0.9128 0.4233; 0.0658 0.9099 0.6648; 0.1767 0.9002 0.9228; 0.3984 0.1087 0.1281; 0.3632 0.1088 0.3753; 0.3818 0.1070 0.6247; 0.3546 0.1087 0.8751; 0.3205 0.3383 0.1801; 0.4331 0.3432 0.4268; 0.3170 0.3432 0.6743; 0.4329 0.3430 0.9274; 0.3876 0.6018 0.1250; 0.3628 0.6066 0.3747; 0.3844 0.6089 0.6238; 0.3625 0.6055 0.8743; 0.3186 0.8374 0.1751; 0.4301 0.8424 0.4253; 0.3140 0.8427 0.6774; 0.4288 0.8402 0.9273; 0.6466 0.1368 0.1246; 0.6140 0.1409 0.3745; 0.6322 0.1474 0.6232; 0.6034 0.1420 0.8757; 0.5746 0.4053 0.1726; 0.6802 0.4076 0.4238; 0.5678 0.4113 0.6801; 0.6855 0.4097 0.9266; 0.6385 0.6429 0.1239; 0.6151 0.6429 0.3746; 0.6368 0.6434 0.6250; 0.6139 0.6452 0.8739; 0.5687 0.9042 0.1771; 0.6828 0.9109 0.4300; 0.5629 0.9091 0.6761; 0.6801 0.9092 0.9255; 0.9185 0.1136 0.1083; 0.8659 0.1160 0.3583; 0.8817 0.1057 0.6125; 0.8429 0.1272 0.8570; 0.8248 0.3327 0.1835; 0.9354 0.3416 0.4156; 0.8196 0.3501 0.6619; 0.9272 0.3503 0.9158; 0.8877 0.6015 0.1288; 0.8631 0.6067 0.3792; 0.8888 0.6138 0.6299; 0.8650 0.6198 0.8792; 0.8186 0.8385 0.1796; 0.9295 0.8467 0.4222; 0.8167 0.8430 0.6811; 0.9361 0.8689 0.9340"}}, "run_times": ["one phase's search with PET-MAD, and its r²SCAN+rVV10 relaxations in our DFT code, 5 runs (96 atoms): 203 to 264 s each on 4 vCPUs (AMD EPYC).", "one phase's search with PET-MAD, and its r²SCAN+rVV10 relaxations in our DFT code, 5 runs (96 atoms): 278 to 640 s each on 8 vCPUs (AMD EPYC, Intel Xeon).", "tighter r²SCAN+rVV10 relaxations of the phases in our DFT code, 4 runs (96 atoms): 39 to 105 s each on 8 vCPUs (AMD EPYC, Intel Xeon).", "r²SCAN+rVV10 single points in our DFT code, with a search for lower electronic states and Bader charges (96 atoms): 2,201 s on 8 vCPUs (Intel Xeon).", "the phases, bands and saddle relaxed again in r²SCAN, in our DFT code, with steps from PET-MAD (96 atoms): 2,256 s on 8 vCPUs (Intel Xeon).", "tighter r²SCAN relaxations of the phases in our DFT code (96 atoms): 282 s on 8 vCPUs (AMD EPYC 9755).", "r²SCAN single points in our DFT code, with a search for lower electronic states (96 atoms): 1,023 s on 8 vCPUs (AMD EPYC 9755).", "the phases, bands and saddle relaxed again in PBEsol, in our DFT code, with steps from PET-MAD (96 atoms): 1,674 s on 8 vCPUs (Intel Xeon).", "tighter PBEsol relaxations of the phases in our DFT code (96 atoms): 183 s on 8 vCPUs (AMD EPYC 9755).", "PBEsol single points in our DFT code, with a search for lower electronic states (96 atoms): 220 s on 8 vCPUs (AMD EPYC 9755).", "the phases, bands and saddle relaxed again in LDA, in our DFT code, with steps from PET-MAD (96 atoms): 1,546 s on 8 vCPUs (Intel Xeon).", "tighter LDA relaxations of the phases in our DFT code (96 atoms): 169 s on 8 vCPUs (AMD EPYC 9755).", "LDA single points in our DFT code, with a search for lower electronic states (96 atoms): 207 s on 8 vCPUs (AMD EPYC 9755).", "HSE06 single points in our DFT code, with a search for lower electronic states, 2 runs (96 atoms): 44 to 52 s each on one H100."]}